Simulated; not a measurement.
{"formula": "In14SnSb", "space_group": "Amm2", "property": "orbital make-up of the electronic states", "method": {"name": "r²SCAN, with Löwdin's projections of the states", "program": "our DFT code", "known_error": "In our tests on 61 crystals, our DFT code and VASP agreed within 0.05 eV on a centre and 1 point on a share nine times in ten, but another choice of orbitals often changes a share by 10 to 60% of itself, and typically moves a centre by 0.1 eV, or by 0.3 for an early metal's d and 0.7 for a metal's p."}, "notes": ["Our DFT code projects the states on free atoms' orbitals, made orthogonal by Löwdin's method, and our own script averages over energy, so counts and shares are approximate.", "A shell's centre is the mean energy of the middle 80% of its filled states, over all its element's atoms, and its marks are the means around their 10% and 90% points. Its count includes its share of the bonds, so a formally empty shell has one too.", "Energies are from the Fermi level, and states are counted down to −17 eV. A shell may have gaps between its marks, so its centre is a mean and needn't be a level. Weight in a distant band can pull a mark far out, and the centre too.", "Densities of states are of both spins, and are converged to about 5%, except beside narrow peaks and in dips. Those at the Fermi level are averaged over about 0.1 eV, so beside a steep edge they take in its tail.", "The rest of the states lies in shells that aren't named, such as most elements' outer s, or in no orbital, as between the atoms.", "These states are calculated without spin–orbit coupling, which would split In 5p, Sb 5p and Sn 5p.", "The remaining notes are on the crystal's structure and ground state.", "r²SCAN puts grey tin, the reference for Sn, about 0.1 eV per atom too far below white tin, the metal (against the real difference in Mehl et al., arXiv:2010.07168). So a metal's formation energy can be about 0.1 eV too high for each Sn atom, as our fit to measured intermetallics also finds, with a wide scatter. That changes its energy above the hull only where elemental Sn is a competing phase."], "caution": "The crystal's structure or ground state is in some doubt; see the notes after the results.", "values": {"filled_shells": {"In 5s": {"electrons_per_atom": 1.3, "centre_eV": -4.68, "lower_mark_eV": -8.3, "upper_mark_eV": -1.1}, "In 5p": {"electrons_per_atom": 1.7, "centre_eV": -3.49, "lower_mark_eV": -8.0, "upper_mark_eV": -0.5}, "Sn 5s": {"electrons_per_atom": 1.5, "centre_eV": -6.67, "lower_mark_eV": -9.6, "upper_mark_eV": -2.1}, "Sn 5p": {"electrons_per_atom": 2.4, "centre_eV": -2.89, "lower_mark_eV": -7.4, "upper_mark_eV": -0.5}, "Sb 5s": {"electrons_per_atom": 1.6, "centre_eV": -8.99, "lower_mark_eV": -10.6, "upper_mark_eV": -3.6}, "Sb 5p": {"electrons_per_atom": 3.3, "centre_eV": -2.76, "lower_mark_eV": -6.6, "upper_mark_eV": -0.6}}, "states_at_the_fermi_level_per_eV_per_atom": 0.43, "mean_states_per_eV_per_atom_in_ranges_from_the_fermi_level": {"−1.5 to 0 eV": 0.47, "−0.3 to 0 eV": 0.46, "0 to 0.3 eV": 0.45, "0 to 1.5 eV": 0.47}, "shares_at_the_fermi_level_percent": {"In 5p": 62, "In 5s": 22, "Sn 5p": 7, "Sb 5p": 6, "Sn 5s": 1, "Sb 5s": 1, "the rest": 2}, "states_at_the_fermi_level_per_eV_per_atom_of_its_element": {"In 5s": 0.11, "In 5p": 0.31, "Sn 5s": 0.055, "Sn 5p": 0.45, "Sb 5s": 0.04, "Sb 5p": 0.42}}, "structure": {"cell": {"a": 11.841, "b": 6.43, "c": 11.34}, "sites": [["In", "2a", 0, 0, 0], ["In", "2a", 0, 0, 0.5025], ["In", "4c", 0.2466, 0, 0.2556], ["In", "4c", 0.2458, 0, 0.7541], ["In", "4d", 0, 0.2503, 0.7512], ["In", "4e", 0.5, 0.2567, 0.0146], ["In", "8f", 0.2402, 0.2499, 0.5047], ["Sn", "2b", 0.5, 0, 0.7727], ["Sb", "2b", 0.5, 0, 0.2508]], "relaxed_in": "r²SCAN", "starting_structure": "a calculated one from the Alexandria database"}, "ground_state": {"method": "r²SCAN", "program": "our DFT code", "energy_above_hull_meV_per_atom": 60, "magnetic_order": "none"}, "notes_on_the_results": {"notes": ["Within 1.5 eV of the Fermi level the density of states, per eV and atom and averaged over about 0.1 eV, is highest (0.51) at −0.55 eV. Within 1.5 eV of the Fermi level it is lowest (0.42) at +0.05 eV.", "The remaining notes are on the crystal's structure and ground state.", "The crystal's relaxation moved far from the starting structure."]}, "run_times": {"this_property": ["Our DFT code, r²SCAN single point with density of states (16 atoms, 147 k-points, 864-point k-mesh for the density of states): 1.8 min on 16 vCPUs (AMD EPYC)."]}}